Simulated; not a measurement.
{"formula": "HoMnO3", "space_group": "P6_3cm", "property": "the elastic constants, and the bulk, shear and Young's moduli", "method": {"name": "small strains, starting from the crystal as relaxed in r²SCAN+U (U = 1.7 eV on Mn)", "program": "our DFT code", "run_in": "r²SCAN+U", "as_run": ["Our DFT code strained the relaxed crystal, in r²SCAN+U."], "in_general": "The cell is strained slightly along each independent direction, its atoms are relaxed, and the elastic constants are read from the stresses, in the ground state's own method and magnetic order. The moduli are Hill's means for a dense polycrystal at 0 K. They say how a perfect crystal gives at first, and nothing of when it yields or breaks. Our DFT code, VASP or ABINIT gives the forces and stresses, and our own scripts fit the constants to them. Outside our DFT code they also relax the atoms, and they correct VASP's stress for its cutoff.", "caveats": ["Our PAW files hold the 4f electrons of Ho in the core, as those of a trivalent ion, so its 4f moments and levels are left out unless a method treats that shell by name."]}, "notes": ["Our DFT code strained the relaxed crystal, in r²SCAN+U."], "structure": {"cell": {"a": 6.103, "c": 11.412}, "sites": [["Ho", "2a", 0, 0, 0], ["Ho", "4b", "1/3", "2/3", 0.0455], ["Mn", "6c", 0.3336, 0, 0.2759], ["O", "2a", 0, 0, 0.3001], ["O", "4b", "1/3", "2/3", 0.2553], ["O", "6c", 0.3054, 0, 0.1122], ["O", "6c", 0.3606, 0, 0.4394]], "relaxed_in": "r²SCAN+U (U = 1.7 eV on Mn)", "starting_structure": "a measured one from the Crystallography Open Database"}, "values": {"bulk_modulus_in_GPa": 172, "shear_modulus_in_GPa": 79, "Young's_modulus_in_GPa": 206}, "notes_on_the_results": {"notes": ["Elastic constants in GPa (atoms relaxed under strains of about 1%, x along a and y in the plane of a and b, averaged over magnetic domains): C₁₁ = 236, C₁₂ = 118, C₁₃ = 132, C₃₃ = 339, C₄₄ = 103.", "A polycrystal, by Hill's mean: bulk modulus 172 GPa, shear modulus 79.1 GPa, Young's modulus 206 GPa, Poisson's ratio 0.30."], "on_the_method": {"caveats": ["Its ground state is ferrimagnetic by opposed spins, unequal in size or number, on sites that are all alike in the starting structure."]}}, "run_times": {"this_calculation": ["Our DFT code, r²SCAN+U relaxation in a fixed cell for the elastic constants, 7 runs (30 atoms, 75 k-points, spin-polarised): from 43 s (2 steps) to 5.3 min (5 steps) on 16 vCPUs, summing to 17 min."]}}